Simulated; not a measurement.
{"material": "amorphous SiO₂/largely crystalline HfO₂ with an oxide layer of 75% V and 25% Sn", "family": "dipole layers between amorphous silica and largely crystalline hafnia", "design": {"dopant": "Sn", "codopant": "V", "share": 75}, "added_cations_1e14_per_cm2": {"Sn": 1.81, "V": 5.44}, "method": "Learned potentials made this structure. NEP89 quenched the two films, and PET-MAD relaxed them, and then, with every mass set to 25 u, melted the middle of the stack at 5000 K, held it at 3200 K for 4.5 ps, cooled it to 1400 K in 9 ps and then to 100 K, and relaxed it. r²SCAN at 500 eV (PAW, Γ point, dipole correction) then relaxed it for up to 12 steps, towards 0.12 eV/Å. Atoms tagged 0 stayed where the potentials put them, and those tagged 2 moved as one body. The undoped stacks' and crystalline oxides' values were calculated beforehand in the DFT code, with the same PAW files. A threshold shift is the vacuum step of a blank, which is the same stack with a layer of HfO₂, less this stack's.", "check_against_measurements": "This method missed its check: for six elements, differences between mean shifts were 0.32 V off, where 0.25 was allowed and predicting no change gives 0.44. That supports a large change's direction, and not its size. The other quantities are unchecked. No measured shift was compared for Sn. No measured shift was compared for V.", "limits": "There is no silicon channel, gate metal or fixed charge, and the layer was put at the interface by hand. The potentials have no explicit long-range electrostatics. PET-MAD's energies favour large dipoles more than r²SCAN's do, so it probably exaggerates differences between layers. The slab's free faces can set its gap. The melt's height is fixed by an assumed volume for each oxide, which the added thickness mostly repeats.", "note": "This is one small glass. Its step scatters from glass to glass by 0.6 to 1.2 V, depending on the layer, so only the mean of many is a prediction. A state's shares are as the DFT code divides it among the atoms, and another division would give other shares.", "zero_of_the_shifts": "The blank only adds HfO₂ to HfO₂, which should shift nothing, yet its vacuum step lies 0.26 ± 0.05 V from that of the stack with no layer, for an unknown cause. So the zero of these shifts is unsure by about that much, and those from the blank were mostly more negative than the measured ones. This layer's mean shift is negative from the blank and positive from the stack with no layer, so the calculation doesn't show which way it moves a threshold.", "threshold_shift_of_all_cells_V": {"mean": -0.144, "standard_error": 0.078, "cells": 119, "mean_from_the_stack_with_no_layer": 0.134}, "r2SCAN": {"vacuum_step_hafnia_less_silica_eV": -2.085, "slab_gap_eV": 1.244, "highest_filled_state_shares": {"O": 0.94, "Si": 0.0, "Hf": 0.04, "V": 0.02, "Sn": 0.0}, "lowest_empty_state_shares": {"O": 0.23, "Si": 0.0, "Hf": 0.03, "V": 0.73, "Sn": 0.0}, "threshold_shift_V": 0.383, "largest_force_left_eV_per_angstrom": 0.035, "dopants": {"Sn": {"effective_coordination_number": 3.99, "oxygen_bond_angstrom": 1.952, "share_of_its_oxygens_on_Si": 0.62, "share_of_its_oxygens_on_Hf": 0.25}, "V": {"effective_coordination_number": 4.03, "oxygen_bond_angstrom": 1.733, "share_of_its_oxygens_on_Si": 0.08, "share_of_its_oxygens_on_Hf": 0.85}}, "Si_O_Si_bridges": 43, "oxygens_on_one_Si": 10, "O_O_bonds": 0}, "structure_from_the_learned_potentials": {"cell_angstrom": [10.5, 10.5, 30.0], "elements": "O O O O O Si Si Si Si O Si Si O O O O O O O O Si Si O O Si Si O O O O Si O O Si Si O O Si O O Si Si Si Si O Si O O O O O O Si Si O O O Si O O O O O Si O O O O O Si O O Hf O Hf Hf Hf Hf O O O O O O O O O O O Hf O O O O O O O O O O O O O O Hf Hf Hf O O O O O Hf Hf Hf O O O O O Hf Hf Hf Hf Hf Hf O Hf O Hf Hf O O O O O Hf Hf O O Hf O O O O V O O O O O O O Sn O O O V V O Sn O O O O V O V V O O", "tags": "011010011110010011100101011000111100001111111011100001110000000000111001221111211121211221222121121212211212212121211212122122221122111121222112111111111111111111111111111", "positions_angstrom": [[1.5, 6.109, 8.705], [7.681, 6.315, 13.152], [0.12, 2.395, 11.235], [9.453, 1.032, 5.378], [8.157, 8.149, 11.411], [4.208, 8.184, 6.384], [9.647, 2.476, 6.173], [7.334, 6.772, 11.634], [9.771, 8.192, 11.442], [2.294, 3.6, 11.828], [8.29, 4.529, 9.507], [3.072, 6.487, 8.572], [7.533, 4.379, 8.075], [10.445, 7.655, 12.859], [8.498, 3.562, 5.76], [2.8, 2.696, 7.698], [2.184, 1.037, 12.399], [3.871, 5.52, 12.534], [3.318, 9.46, 16.047], [9.347, 2.106, 7.736], [7.524, 4.675, 6.488], [0.653, 9.138, 13.058], [7.769, 8.031, 7.817], [3.664, 6.51, 10.069], [6.704, 9.218, 7.847], [10.486, 6.428, 8.916], [7.288, 3.626, 13.139], [3.265, 4.152, 5.613], [8.193, 6.123, 6.104], [9.105, 8.671, 5.577], [1.711, 2.179, 11.362], [5.359, 4.425, 10.657], [9.112, 0.669, 9.873], [9.137, 1.857, 10.965], [9.963, 10.041, 5.89], [0.976, 9.902, 5.37], [5.645, 8.907, 6.662], [2.952, 1.328, 8.562], [6.114, 1.205, 10.833], [2.203, 1.634, 9.929], [3.909, 0.367, 15.419], [3.242, 10.306, 12.571], [3.326, 4.069, 13.022], [4.647, 5.826, 11.15], [9.787, 4.98, 9.094], [2.338, 2.895, 6.141], [10.474, 9.664, 11.609], [4.111, 10.046, 11.213], [7.795, 5.689, 10.507], [3.351, 7.867, 7.737], [0.69, 3.065, 6.009], [9.98, 10.101, 7.512], [4.397, 5.188, 6.252], [5.196, 0.063, 10.102], [5.969, 9.326, 9.343], [5.758, 6.973, 11.462], [5.934, 4.643, 6.048], [2.359, 10.478, 5.986], [3.961, 5.355, 7.82], [3.424, 9.337, 5.564], [2.252, 0.192, 7.618], [2.692, 1.472, 5.391], [4.458, 0.77, 8.826], [8.807, 7.499, 6.71], [10.143, 7.243, 7.574], [4.354, 6.725, 5.637], [10.288, 7.379, 10.174], [8.202, 3.128, 10.388], [8.534, 1.341, 12.351], [9.003, 0.622, 8.294], [7.481, 0.161, 7.864], [2.662, 4.233, 14.47], [3.959, 4.996, 24.201], [5.109, 3.245, 24.626], [8.491, 8.267, 20.618], [8.674, 4.816, 16.987], [3.084, 5.096, 20.496], [1.703, 3.096, 15.739], [10.359, 3.255, 24.63], [1.573, 10.177, 20.946], [4.133, 6.904, 20.496], [7.57, 8.228, 18.85], [2.667, 3.253, 24.576], [1.587, 6.853, 20.979], [5.429, 4.997, 22.812], [4.481, 7.295, 17.488], [10.328, 7.997, 19.345], [5.428, 8.498, 22.809], [10.355, 10.254, 24.624], [7.017, 1.414, 16.789], [7.913, 10.252, 24.575], [7.955, 8.502, 22.618], [5.43, 1.5, 22.807], [8.73, 7.103, 16.682], [2.664, 10.25, 24.572], [0.266, 3.704, 17.127], [9.647, 5.198, 18.926], [2.708, 1.505, 22.617], [9.458, 6.445, 21.027], [2.706, 8.504, 22.612], [1.531, 3.206, 20.938], [5.106, 10.249, 24.622], [5.104, 6.747, 24.624], [1.906, 7.204, 16.656], [5.71, 6.792, 19.017], [1.294, 10.255, 23.099], [2.87, 1.57, 20.524], [7.957, 5.001, 22.62], [10.355, 6.751, 24.626], [5.628, 3.009, 17.367], [7.912, 6.755, 24.575], [3.0, 3.36, 17.608], [6.548, 3.249, 23.1], [0.366, 10.284, 19.161], [1.297, 3.255, 23.101], [4.15, 10.43, 21.012], [6.861, 6.764, 20.922], [7.959, 1.504, 22.619], [9.305, 10.117, 20.572], [7.916, 3.252, 24.576], [8.21, 1.53, 20.425], [3.957, 8.498, 24.198], [9.207, 8.502, 24.203], [8.009, 4.85, 20.425], [6.543, 6.749, 23.1], [9.21, 5.001, 24.204], [2.663, 6.754, 24.568], [3.962, 1.498, 24.2], [6.736, 10.326, 20.999], [0.341, 3.185, 19.094], [6.545, 10.25, 23.1], [0.178, 8.504, 22.813], [4.396, 1.32, 19.011], [7.494, 9.705, 16.568], [5.291, 0.76, 16.106], [1.6, 1.451, 18.962], [9.211, 1.504, 24.204], [3.164, 8.698, 20.554], [0.18, 1.508, 22.813], [2.708, 4.999, 22.615], [1.292, 6.753, 23.096], [7.18, 5.453, 18.634], [4.196, 0.082, 13.831], [0.178, 5.003, 22.811], [3.983, 3.26, 20.416], [7.758, 4.908, 14.218], [4.507, 2.942, 13.043], [2.74, 1.442, 15.658], [5.073, 9.014, 19.224], [0.04, 10.018, 14.253], [6.925, 5.029, 15.66], [6.887, 3.203, 20.908], [9.978, 9.586, 17.489], [9.549, 1.213, 14.046], [9.677, 1.449, 18.98], [8.051, 1.514, 15.179], [4.571, 5.041, 18.967], [3.018, 8.193, 17.195], [0.242, 6.418, 19.785], [1.54, 5.183, 19.224], [6.022, 2.918, 11.792], [2.262, 9.058, 12.946], [9.258, 4.709, 14.945], [0.409, 2.5, 14.423], [8.118, 3.06, 17.474], [5.502, 0.07, 19.687], [2.292, 8.966, 18.744], [8.526, 8.645, 17.314], [4.432, 3.288, 18.433], [9.355, 3.297, 20.549], [6.923, 0.9, 18.871]]}, "structure_after_r2SCAN": {"cell_angstrom": [10.5, 10.5, 30.0], "elements": "O O O O O Si Si Si Si O Si Si O O O O O O O O Si Si O O Si Si O O O O Si O O Si Si O O Si O O Si Si Si Si O Si O O O O O O Si Si O O O Si O O O O O Si O O O O O Si O O Hf O Hf Hf Hf Hf O O O O O O O O O O O Hf O O O O O O O O O O O O O O Hf Hf Hf O O O O O Hf Hf Hf O O O O O Hf Hf Hf Hf Hf Hf O Hf O Hf Hf O O O O O Hf Hf O O Hf O O O O V O O O O O O O Sn O O O V V O Sn O O O O V O V V O O", "tags": "011010011110010011100101011000111100001111111011100001110000000000111001221111211121211221222121121212211212212121211212122122221122111121222112111111111111111111111111111", "positions_angstrom": [[1.5, 6.109, 8.705], [7.633, 6.193, 13.174], [0.111, 2.344, 11.261], [9.453, 1.032, 5.378], [8.12, 8.072, 11.472], [4.208, 8.184, 6.384], [9.647, 2.476, 6.173], [7.301, 6.689, 11.659], [9.733, 8.108, 11.457], [2.284, 3.512, 11.854], [8.299, 4.495, 9.503], [3.072, 6.487, 8.572], [7.533, 4.379, 8.075], [10.442, 7.52, 12.836], [8.498, 3.562, 5.76], [2.8, 2.696, 7.698], [2.163, 0.928, 12.379], [3.86, 5.424, 12.553], [3.299, 9.183, 15.956], [9.347, 2.106, 7.736], [7.524, 4.675, 6.488], [0.657, 8.989, 13.058], [7.769, 8.031, 7.817], [3.641, 6.472, 10.083], [6.704, 9.218, 7.847], [10.482, 6.412, 8.903], [7.293, 3.497, 13.09], [3.265, 4.152, 5.613], [8.193, 6.123, 6.104], [9.105, 8.671, 5.577], [1.697, 2.103, 11.37], [5.324, 4.368, 10.64], [9.148, 0.627, 9.868], [9.135, 1.812, 10.956], [9.963, 10.041, 5.89], [0.976, 9.902, 5.37], [5.645, 8.907, 6.662], [2.952, 1.328, 8.562], [6.108, 1.14, 10.826], [2.199, 1.607, 9.93], [3.872, 0.118, 15.372], [3.219, 10.191, 12.52], [3.326, 3.964, 13.03], [4.612, 5.763, 11.158], [9.789, 4.961, 9.091], [2.338, 2.895, 6.141], [10.429, 9.579, 11.661], [4.089, 9.974, 11.165], [7.784, 5.622, 10.533], [3.351, 7.867, 7.737], [0.69, 3.065, 6.009], [9.98, 10.101, 7.512], [4.397, 5.188, 6.252], [5.182, 0.019, 10.079], [5.961, 9.29, 9.331], [5.729, 6.898, 11.488], [5.934, 4.643, 6.048], [2.359, 10.478, 5.986], [3.961, 5.355, 7.82], [3.424, 9.337, 5.564], [2.252, 0.192, 7.618], [2.692, 1.472, 5.391], [4.458, 0.77, 8.826], [8.807, 7.499, 6.71], [10.143, 7.243, 7.574], [4.354, 6.725, 5.637], [10.236, 7.358, 10.155], [8.21, 3.077, 10.362], [8.514, 1.25, 12.318], [9.003, 0.622, 8.294], [7.481, 0.161, 7.864], [2.666, 4.055, 14.489], [3.982, 4.673, 24.132], [5.132, 2.922, 24.557], [8.495, 7.958, 20.549], [8.649, 4.52, 16.927], [3.065, 4.787, 20.422], [1.693, 2.855, 15.68], [10.382, 2.932, 24.561], [1.595, 9.853, 20.868], [4.138, 6.588, 20.442], [7.589, 7.923, 18.78], [2.69, 2.93, 24.507], [1.598, 6.524, 20.915], [5.453, 4.673, 22.743], [4.514, 7.018, 17.404], [10.354, 7.676, 19.287], [5.452, 8.175, 22.74], [10.379, 9.931, 24.556], [6.994, 1.108, 16.728], [7.937, 9.929, 24.506], [7.979, 8.179, 22.549], [5.454, 1.176, 22.738], [8.665, 6.818, 16.573], [2.688, 9.926, 24.503], [0.246, 3.414, 17.081], [9.624, 4.924, 18.854], [2.732, 1.182, 22.548], [9.462, 6.133, 20.983], [2.73, 8.18, 22.544], [1.551, 2.891, 20.863], [5.13, 9.925, 24.553], [5.127, 6.423, 24.555], [1.939, 6.901, 16.558], [5.692, 6.477, 18.948], [1.318, 9.932, 23.03], [2.877, 1.249, 20.448], [7.981, 4.678, 22.551], [10.378, 6.428, 24.557], [5.605, 2.708, 17.32], [7.936, 6.432, 24.506], [2.956, 3.054, 17.594], [6.571, 2.926, 23.031], [0.364, 9.96, 19.088], [1.321, 2.932, 23.032], [4.172, 10.116, 20.958], [6.872, 6.452, 20.854], [7.982, 1.181, 22.55], [9.322, 9.8, 20.511], [7.94, 2.929, 24.508], [8.221, 1.212, 20.347], [3.98, 8.174, 24.129], [9.231, 8.178, 24.134], [8.004, 4.538, 20.356], [6.567, 6.425, 23.032], [9.234, 4.678, 24.135], [2.686, 6.43, 24.499], [3.986, 1.175, 24.132], [6.757, 10.002, 20.933], [0.348, 2.854, 19.013], [6.569, 9.927, 23.031], [0.202, 8.18, 22.744], [4.397, 1.002, 18.953], [7.445, 9.414, 16.503], [5.243, 0.479, 16.099], [1.597, 1.119, 18.897], [9.234, 1.181, 24.135], [3.181, 8.378, 20.484], [0.204, 1.184, 22.744], [2.731, 4.675, 22.546], [1.316, 6.429, 23.028], [7.157, 5.139, 18.579], [4.185, -0.081, 13.783], [0.202, 4.679, 22.742], [3.992, 2.948, 20.346], [7.746, 4.756, 14.187], [4.515, 2.844, 13.023], [2.694, 1.178, 15.626], [5.081, 8.694, 19.178], [0.066, 9.847, 14.285], [6.901, 4.795, 15.627], [6.898, 2.885, 20.841], [9.953, 9.263, 17.435], [9.532, 1.0, 13.981], [9.671, 1.123, 18.902], [8.016, 1.188, 15.113], [4.535, 4.745, 18.895], [3.042, 7.9, 17.095], [0.229, 6.09, 19.733], [1.516, 4.879, 19.151], [5.995, 2.858, 11.743], [2.258, 8.924, 12.879], [9.249, 4.496, 14.901], [0.376, 2.3, 14.378], [8.101, 2.762, 17.387], [5.503, -0.248, 19.637], [2.335, 8.635, 18.663], [8.489, 8.348, 17.225], [4.409, 2.988, 18.386], [9.357, 2.992, 20.448], [6.927, 0.583, 18.817]]}, "run_times": ["melt and quench of 2 cells with the learned potential PET-MAD, 64 runs (171 atoms): 2,137 to 6,844 s each on 4 vCPUs (AMD EPYC, Intel Xeon).", "r²SCAN relaxation, 128 runs (171 atoms): 112 to 1,856 s each on 16 vCPUs (AMD EPYC, Intel Xeon).", "HSE06 single point, 4 runs (171 atoms): 634 to 1,281 s each on 16 vCPUs (AMD EPYC, Intel Xeon)."]}